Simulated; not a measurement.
{"formula": "Ba2Au4InGa3", "space_group": "P-4m2", "property": "optical response and colour of a metal", "method": {"name": "r²SCAN", "program": "dft", "known_error": "In our tests on 21 metals, its reflectance near 633 nm missed the measured one by 4 percentage points in the median, but by 19 to 28 in copper, TiN and AuAl₂, and in an earlier test by 38 in VN."}, "notes": ["The spectrum is that of independent particles, without local fields or spin–orbit coupling. The free electrons' damping isn't calculated, but taken as 0.1 eV. The transitions between bands are smeared by 0.1 eV, and their lifetimes, which would smooth peaks and dips, are left out.", "A reflectance is a flat surface's at normal incidence, and the colour is that of its mirror reflection in daylight. They and ε are means over polarisations. The film is free-standing and has that mean ε, and the sunlight is AM1.5G. The sphere is far smaller than the wavelength, and a value for a range is a mean over photon energy.", "r²SCAN puts the filled d bands of Au too high, so any transitions from them begin too low, in a true metal by some tenths of an eV.", "The lowest plasmon is taken as the first energy at which ε₁ rises through zero with an ε₂ under 2, or under 5 if that zero is sharp. The strongest peak of energy loss can lie far higher. Over 8 eV ε₁ often grazes zero, so the plasmon can be many eV wide, and another zero could have counted. Its energy hasn't been tested against measurement."], "values": {"unscreened_plasma_energy_of_free_electrons_eV": 4.54, "least_unscreened_plasma_energy_over_polarisations_eV": 3.92, "polarisation_of_plasmon_and_onset": "across c", "lowest_plasmon_eV": 10.66, "interband_onset_eV": null, "reflectance_percent": {"450 nm": 65, "550 nm": 67, "633 nm": 68, "650 nm": 68}, "permittivity_at_633_nm": {"ε1": -13, "ε2": 21}, "interband_ε2": {"0.5 eV": 79, "0.75 eV": 31, "1 eV": 26, "1.25 eV": 27, "1.5 eV": 30, "2 eV": 20, "3 eV": 5.9, "5 eV": 6.3}, "plasmonic_quality_−ε1/ε2_at_633_nm": 0.62, "colour_CIELAB": {"L*": 86, "a*": 1, "b*": 3, "C*": 3}, "sunlight_absorbed_by_an_opaque_piece_percent": 34, "daylight_through_a_10_nm_film_percent": 26, "width_of_hyperbolic_range_eV": 0.0, "absorption_of_a_small_sphere_in_water_um2_per_um3": {"400 to 700 nm": 23, "700 to 1350 nm": 4.8}, "mean_interband_ε2_from_800_to_2500_nm": 33}, "structure": {"cell": {"a": 4.742, "c": 10.523}, "sites": [["Ba", "2g", 0, 0.5, 0.244], ["Au", "1a", 0, 0, 0], ["Au", "1b", 0.5, 0.5, 0], ["Au", "2g", 0, 0.5, 0.6378], ["In", "1c", 0.5, 0.5, 0.5], ["Ga", "1d", 0, 0, 0.5], ["Ga", "2g", 0, 0.5, 0.8863]], "relaxed_in": "r²SCAN", "starting_structure": "a calculated one from the Alexandria database"}, "ground_state": {"method": "r²SCAN", "program": "dft", "energy_above_hull_meV_per_atom": 6, "magnetic_order": "none"}, "notes_on_the_results": {"notes": ["The free electrons' plasma energy is 4.54 eV (4.8 across c and 3.9 along c). The plasmon is given for light polarised across c, where the crystal conducts best. That polarisation's ε₁ first rises through zero at 4.37 eV, but with an ε₂ of 4.5 that is too damped to count as a plasmon. With such a loss a zero counts only if its width is under a fifth of its energy, and this one's width is 2.29 eV. The lowest zero that is sharp, or has little loss, is the plasmon at 10.66 eV.", "Up to 8 eV, the mean ε₂ of the transitions between bands has a local peak of 6.3 at 4.9 eV. For light polarised across c, the ε₂ of the transitions between bands is already over 1 at 0.3 eV, the lowest energy that is looked at, so no onset is given. A clear window, in which it stays under 1 just above the plasmon, is looked for only where the plasmon lies under 5 eV.", "At 633 nm, depending on the polarisation, it reflects 71% across c and 63% along c, a contrast of 8 points.", "Between 0.5 and 5 eV, a small sphere of it in water absorbs with its most prominent peak at 3.64 eV, where its cross-section for each volume is 71 μm² per μm³ and ε is −2.7 + 4.5i for the polarisation that absorbs most. The sphere's plasmon needs ε₁ near −3.5 and a small ε₂.", "From 3.40 eV to 4.37 eV, ε₁ is negative for one polarisation and positive for another, and that is the widest of several such stretches. But to count as hyperbolic it has to be larger in size than ε₂ in both, and no such range is 0.05 eV wide. Within that stretch it comes nearest at 3.91 eV, where ε is −1.5 + 4.5i across c and 1.7 + 5.2i along c."]}, "run_times": {"this_property": ["r²SCAN single point with independent-particle optics (10 atoms, 256 k-points, 128-point k-mesh for the optics, 155 bands, k·p interpolation between the k-points): 2.5 min on 4 vCPUs (AMD EPYC)."]}}